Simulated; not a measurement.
{"formula": "Sr5PbTe6", "space_group": "C2/m", "property": "Bader charges", "method": {"name": "r²SCAN+rVV10, with Bader's analysis of the density", "program": "our DFT code", "known_error": "In our tests on over 100 crystals, our DFT code's and VASP's mean charges of an element differed by 0.01 e in the median, and by about 0.3 e at most, in perchlorates, where our DFT code's match a calculation with all the electrons."}, "notes": ["A Bader charge is not an oxidation state: in a salt it's usually smaller, and in an alloy it also counts how the atoms share the space.", "Our own script averages the atoms' charges, and gives any maximum of the density on a bond between two like atoms of a non-metal or metalloid to those atoms.", "The values leave out spin–orbit coupling.", "The remaining notes are on the crystal's structure and ground state.", "The gap in r²SCAN+rVV10 is typically 20 to 30% too narrow, by our tests.", "With spin–orbit coupling a gap in r²SCAN+rVV10 is usually too narrow, so it needn't be nearer the real one than the gap without."], "values": {"mean_charges_e": {"Sr": 1.48, "Pb": 0.84, "Te": -1.37}, "mean_basin_volumes_Å3": {"Sr": 20.6, "Pb": 28.0, "Te": 51.5}}, "structure": {"cell": {"a": 8.137, "b": 14.092, "c": 8.136, "beta": 109.47}, "sites": [["Sr", "2a", 0, 0, 0], ["Sr", "4g", 0, 0.3337, 0], ["Sr", "4h", 0, 0.1668, 0.5], ["Pb", "2d", 0, 0.5, 0.5], ["Te", "4i", 0.2521, 0, 0.7481], ["Te", "8j", 0.2481, 0.3347, 0.7484]], "relaxed_in": "r²SCAN+rVV10", "starting_structure": "a calculated one from the Alexandria database"}, "ground_state": {"method": "r²SCAN+rVV10", "program": "our DFT code", "energy_above_hull_meV_per_atom": 10, "magnetic_order": "none"}, "run_times": {"this_property": ["Our DFT code, r²SCAN+rVV10 single point with Bader charges (12 atoms, 100 k-points): 16 s on 16 vCPUs (Intel Xeon)."]}}